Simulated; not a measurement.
{"formula": "Ca2Pt6ZnB", "space_group": "R-3m", "property": "relaxed structure and formation energy", "method": {"name": "r²SCAN", "program": "our DFT code", "known_error": "On alloys and other crystals with few anions or none in our tests, it missed measured formation enthalpies by 0.05 eV per atom and volumes by 1.5% on average. Its competing phases and elements may have used any of our builds. Put on one zero, their energies agreed within 0.13 meV per atom in nine of ten, but about one magnetic run in fifty ended in another state."}, "notes": ["A learned potential took the relaxation's first steps, and DFT finished it. No distortion of lower symmetry was looked for, except any that an order of spins or orbitals brings, so the crystal may be unstable against one.", "The values with spin–orbit coupling rest on a further run, with no atom moved. All the others leave it out. In our tests on six compounds, our DFT code and VASP differed by 0.01 eV per atom on average in the coupling's effect on the formation energy.", "The hull is built from a list of measured and predicted phases of these elements, in the same method. Most of those were relaxed by a learned potential and then loosely by DFT, which in a few left the potential's cell as it was.", "In our tests the cohesive energies of 22 transition metals missed by 0.4 eV per atom on average, and a compound carries its elements' errors in proportion.", "The states at the Fermi level are averaged over about 0.1 eV.", "Our list of phases has no other structure of this formula, so none was compared."], "structure": {"cell": {"a": 5.551, "c": 19.884}, "sites": [["Ca", "6c", 0, 0, 0.2923], ["Pt", "18h", 0.1613, 0.8387, 0.102], ["Zn", "3a", 0, 0, 0], ["B", "3b", 0, 0, 0.5]], "relaxed_in": "r²SCAN", "before_relaxation": {"source": "a calculated one from the Alexandria database", "space_group": "R-3m", "cell": {"a": 5.621, "c": 19.963}, "sites": [["Ca", "6c", 0, 0, 0.2905], ["Pt", "18h", 0.1613, 0.8387, 0.1026], ["Zn", "3a", 0, 0, 0], ["B", "3b", 0, 0, 0.5]]}}, "values": {"formation_energy_eV_per_atom": -0.759, "energy_above_hull_meV_per_atom": 87, "cohesive_energy_eV_per_atom": 5.35, "band_gap_eV": 0.0, "states_at_fermi_level_per_eV_per_atom": 0.32, "unenhanced_sommerfeld_coefficient_mJ_per_K2_per_mol_of_atoms": 0.76, "density_g_per_cm3": 12.46, "volume_Å3_per_atom": 17.69, "magnetic_order": "none", "formation_energy_with_spin_orbit_eV_per_atom": -0.721, "band_gap_with_spin_orbit_eV": 0.0, "states_at_fermi_level_with_spin_orbit_per_eV_per_atom": 0.35, "dimensions_of_bonding": 3, "is_polar": false, "nearest_neighbours_Å": {"Pt–B": 2.09, "Pt–Zn": 2.55, "Ca–Pt": 3.03}, "neighbours": {"Ca": "9 Pt (6 at 3.03 and 3 at 3.29 Å), 3 Zn at 3.31 Å and 3 Ca at 3.60 Å", "Pt": "1 B at 2.09 Å, 1 Zn at 2.55 Å, 6 Pt (2 at 2.69, 2 at 2.87 and 2 at 3.06 Å) and 3 Ca (2 at 3.03 and 1 at 3.29 Å)", "Zn": "6 Pt at 2.55 Å and 6 Ca at 3.31 Å [icosahedron]", "B": "6 Pt at 2.09 Å [BPt₆ octahedron, angles 86 to 94°]"}, "lowest_mixture_of_other_formulas": [{"formula": "Ca3Pt7B2", "space_group": "R-3m", "share_of_atoms": 0.4, "formation_energy_eV_per_atom": -0.917, "structure_is_by_analogy": true}, {"formula": "CaPt2", "space_group": "Fd-3m", "share_of_atoms": 0.25, "formation_energy_eV_per_atom": -1.024, "structure_is_from": "the Materials Project"}, {"formula": "PtZn", "space_group": "P4/mmm", "share_of_atoms": 0.2, "formation_energy_eV_per_atom": -0.632, "structure_is_from": "the Materials Project"}, {"formula": "CaPt6B2", "space_group": "P6/mmm", "share_of_atoms": 0.15, "formation_energy_eV_per_atom": -0.641, "structure_is_by_analogy": true}], "energy_above_that_mixture_meV_per_atom": 87}, "notes_on_the_results": {"notes": ["The formation energy is relative to fcc Ca, fcc Pt, hcp Zn and α-rhombohedral B.", "No lower state came from starting with parallel spins."]}, "run_times": {"relaxation_and_ground_state": ["The learned potential PET-MAD, first guess at the structure, which DFT may not use (10 atoms): 14 s on 4 vCPUs (AMD EPYC).", "Our DFT code, r²SCAN single point, 5 runs (10 atoms): from 10 s (196 k-points, light settings) to 21 s (675 k-points) on 4 vCPUs (Intel Xeon), summing to 78 s.", "Our DFT code, r²SCAN relaxation (10 atoms, 245 k-points, 6 steps): 25 s on 16 vCPUs (Intel Xeon).", "Our DFT code, r²SCAN single point with band energies (10 atoms, 245 k-points, bands at 154 k-points): 7 s on 16 vCPUs (AMD EPYC).", "Our DFT code, r²SCAN single point with density of states (10 atoms, 128 k-points, 1,024-point k-mesh for the density of states): 31 s on 4 vCPUs (Intel Xeon).", "Our DFT code, r²SCAN+SOC single point with density of states (10 atoms, 128 k-points, 1,024-point k-mesh for the density of states): 15 s on 16 vCPUs (AMD EPYC).", "Together these used 21 vCPU-minutes."]}}